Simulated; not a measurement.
{"series": "Conductors on both sides of 7 atomic planes of Ta(110)", "what_changes": "the conductor, and with it the match of the lattices", "about": "These values are gathered from the members' own records, and the series may have further members that aren't given here. A pair of members is compared in the methods that have both. The methods disagree on it if two put it in opposite orders, each by more than any stated margin, and it's otherwise too close to tell if one is within that margin. Signs are counted likewise. A percentage is null where the mean size is within the margin. Agreement between methods doesn't show that they're right.", "quantities": [{"quantity": "the specific resistance at 300 K, in fΩ m²", "methods_and_checks": ["Landauer transmission at zero bias between perfect leads, by plane-wave DFT, with every method on one structure. The value is 1/G − (1/G₁ + 1/G₂)/2, where G₁ and G₂ are the ballistic conductances of the two leads alone. This method missed its lab check. On sharp joins of 27 pairs of elemental metals, the main method differed from the resistances measured in cold, mostly sputtered multilayers by a factor of 1.8 on average, with 16 too high, and several off by over threefold. A magnet counted by a quarter of the sum of its two spins' resistances. Without the 4 pairs that mix most in those samples the mean factor was 1.6. Where two pairs' measurements differ by over 75%, it ordered them rightly 83% of the time. Through a layer of h-BN it was many orders of magnitude under the one measurement, whose transferred sheet may not have been in clean contact. We found no usable measurement for a conducting liner, a residue or a compound's join."], "members": [{"member": "Cu(111)", "note": "14:10:14 cells of Cu:Ta:Cu, with their closest rows 9° apart and strains of up to 2.1%.", "r²SCAN": 1.42, "PBEsol": 1.27, "LAK": 1.7}, {"member": "Ir(111)", "note": "6:5:6 cells of Ir:Ta:Ir, with their closest rows 19° apart and strains of up to 0.9%.", "r²SCAN": 1.49, "PBEsol": 1.39, "LAK": 1.57, "PBEsol+SOC": 1.51}, {"member": "Mo(110)", "note": "4:4:4 cells of Mo:Ta:Mo, with their closest rows 0° apart and strains of up to 3.1%.", "r²SCAN": 0.791, "PBEsol": 0.74, "LAK": 0.814}, {"member": "Rh(111)", "note": "11:9:11 cells of Rh:Ta:Rh, with their closest rows 5° apart and strains of up to 0.4%.", "r²SCAN": 1.58, "PBEsol": 1.46, "LAK": 1.73}, {"member": "Ru(0001)", "note": "11:9:11 cells of Ru:Ta:Ru, with their closest rows 5° apart and strains of up to 0.1%.", "r²SCAN": 1.28, "PBEsol": 1.25, "LAK": 1.35}, {"member": "W(110)", "note": "4:4:4 cells of W:Ta:W, with their closest rows 0° apart and strains of up to 2.7%.", "r²SCAN": 1.2, "PBEsol": 1.14, "LAK": 1.48, "PBEsol+SOC": 1.43}], "agreement": {"margin": 0.02, "all methods": {"on_each_member's_sign": {"agree": 6, "disagree": 0}, "on_each_pair's_order": {"agree": 12, "disagree": 2, "too_close_to_tell": 1}}, "PBEsol against r²SCAN": {"on_each_member's_sign": {"agree": 6, "disagree": 0}, "on_each_pair's_order": {"agree": 14, "disagree": 0, "too_close_to_tell": 1}, "mean_difference": -0.0852, "mean_absolute_difference_as_percent_of_the_mean_size": 6.6, "mean_absolute_difference_in_changes_between_members_as_percent_of_their_mean_size": 17.1}, "LAK against r²SCAN": {"on_each_member's_sign": {"agree": 6, "disagree": 0}, "on_each_pair's_order": {"agree": 13, "disagree": 2}, "mean_difference": 0.147, "mean_absolute_difference_as_percent_of_the_mean_size": 11.4, "mean_absolute_difference_in_changes_between_members_as_percent_of_their_mean_size": 40.1}, "PBEsol+SOC against r²SCAN": {"on_each_member's_sign": {"agree": 2, "disagree": 0}, "on_each_pair's_order": {"agree": 1, "disagree": 0}, "mean_difference": 0.125, "mean_absolute_difference_as_percent_of_the_mean_size": 9.3, "mean_absolute_difference_in_changes_between_members_as_percent_of_their_mean_size": 72.4}}}, {"quantity": "the work of adhesion (the least, where several interfaces were parted), in J/m²", "methods_and_checks": ["Plane-wave DFT, at 0 K, with the other methods as single points. Works of adhesion missed our lab check, on 12 similar pairs, nearly all with Cu. Clean cells at 0 K differed from the measurements, most of which were made hot, by 99% of their size on average (10 too high)."], "members": [{"member": "Cu(111)", "note": "14:10:14 cells of Cu:Ta:Cu, with their closest rows 9° apart and strains of up to 2.1%.", "r²SCAN": 3.49, "PBEsol": 3.61, "RPBE": 2.77}, {"member": "Ir(111)", "note": "6:5:6 cells of Ir:Ta:Ir, with their closest rows 19° apart and strains of up to 0.9%.", "r²SCAN": 5.7, "PBEsol": 5.75, "RPBE": 4.86}, {"member": "Mo(110)", "note": "4:4:4 cells of Mo:Ta:Mo, with their closest rows 0° apart and strains of up to 3.1%.", "r²SCAN": 5.99, "PBEsol": 6.14, "RPBE": 5.24}, {"member": "Rh(111)", "note": "11:9:11 cells of Rh:Ta:Rh, with their closest rows 5° apart and strains of up to 0.4%.", "r²SCAN": 5.59, "PBEsol": 5.72, "RPBE": 4.78}, {"member": "Ru(0001)", "note": "11:9:11 cells of Ru:Ta:Ru, with their closest rows 5° apart and strains of up to 0.1%.", "r²SCAN": 5.36, "PBEsol": 5.5, "RPBE": 4.59}, {"member": "W(110)", "note": "4:4:4 cells of W:Ta:W, with their closest rows 0° apart and strains of up to 2.7%.", "r²SCAN": 6.46, "PBEsol": 6.56, "RPBE": 5.67}], "agreement": {"margin": 0.05, "all methods": {"on_each_member's_sign": {"agree": 6, "disagree": 0}, "on_each_pair's_order": {"agree": 14, "disagree": 0, "too_close_to_tell": 1}}, "PBEsol against r²SCAN": {"on_each_member's_sign": {"agree": 6, "disagree": 0}, "on_each_pair's_order": {"agree": 14, "disagree": 0, "too_close_to_tell": 1}, "mean_difference": 0.115, "mean_absolute_difference_as_percent_of_the_mean_size": 2.1, "mean_absolute_difference_in_changes_between_members_as_percent_of_their_mean_size": 3.7}, "RPBE against r²SCAN": {"on_each_member's_sign": {"agree": 6, "disagree": 0}, "on_each_pair's_order": {"agree": 15, "disagree": 0}, "mean_difference": -0.78, "mean_absolute_difference_as_percent_of_the_mean_size": 14.4, "mean_absolute_difference_in_changes_between_members_as_percent_of_their_mean_size": 4.7}}}]}